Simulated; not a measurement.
{"subject": "Segregation of P to the coincidence interface of Cu(111) with Si-terminated 3C-SiC(111)", "series": ["Guests at the coincidence interface of Cu(111) with Si-terminated 3C-SiC(111), in which the guest changes", "P at the interfaces of Cu (fcc), in which the other material or the faces that meet changes"], "method": "Plane-wave PAW r²SCAN, at a cutoff of 450 eV, with no spin–orbit coupling, zero-point energy or entropy. The periodic cell has 163 sites and one guest for every 0.72 nm² of the interface, 9.1 Å from its images. Its size is fixed, and its second interface, whose atoms are held, is 14.4 Å away across the Cu. The learned potential PET-MAD proposed forms at the interface from 68 starts. r²SCAN relaxed 8 of those forms, mostly the likeliest to be lowest. The perfect crystal, in a cell of 108 sites, was searched likewise. The starts had the guest both on sites and in holes, and an atom that it replaces goes to the perfect crystal. A guest beside a vacancy wasn't tried, and a large one may lie lower there. Nor was it tried on the sites of the SiC or inside that, where it may lie lower. Relaxations ran to 0.015 eV/Å, looser than the program's default, on 6 k-points with a Gaussian smearing of 0.25 eV. Each energy is a single point on 34 k-points, at a smearing of 0.15 eV, with a search for lower electronic states, extrapolated to no smearing. In those the program solves a few k-points and interpolates to the rest, which isn't its default, and the search's trials take a coarser mesh. The other cells' meshes are about as dense. The other methods are such single points on r²SCAN's lowest structures, scaled to their own volume of Cu: PBEsol (390 eV, lengths × 0.9964) and RPBE (390 eV, lengths × 1.0269). Neighbours are an element's atoms up to 1.25 times as far as its nearest. A segregation energy is a form's energy less that of the guest's lowest form in the perfect crystal, so a negative one means that the interface binds it. Whether the guest would dissolve or precipitate isn't tested.", "known_errors": "In our tests on 6 cases at interfaces, twice the area moved the lowest segregation energy by 0.04 eV on average (8% of the mean size, and at most 0.11 eV), and the change in the work of separation by 0.07 eV on average (8% of the mean size, and at most 0.18 eV). Harder searches on other potentials found a form over 0.05 eV lower, in the bulk or at the interface, in none of 20 random cases, and on the faces in 4 of 20. None of those tests had a compound wire or SiO2. ", "lab_check": "Too few measurements could be compared to pass or fail our segregation energies at interfaces. Against the only one, a loosely measured enthalpy at Al's interface with Al₂O₃, r²SCAN bound the guest too weakly, by 57% of the measured size.", "clean_interface": {"method": "r²SCAN", "surface_cells_of_wire_and_partner": [13, 9], "angle_between_their_shortest_lattice_vectors_deg": 13.9, "wire_strain_percent": 0, "partner_principal_strains_percent": [-1.4, -1.4], "wire_thickness_A": 14.4, "partner_thickness_A": 10.3, "wire_atoms_in_a_full_layer": 13, "wire_atoms_added_at_the_interface": 0, "wires_outer_layers": [{"atoms": 13, "spacing_from_the_partners_first_layer_A": 2.2}], "pairs_across_the_interface": {"Cu-C": {"shortest_A": 2.81}, "Cu-Si": {"shortest_A": 2.33, "within_2.92_A": {"pairs_per_nm2": 26.4, "mean_A": 2.55}}}, "work_of_separation_J_m2": 3.3, "work_of_parting_one_layer_within_the_wire_J_m2": 2.95, "found_by": "learned potentials' searches over translations and the number of the wire's atoms, with the lowest forms relaxed in r²SCAN. The orientation and termination were chosen, and the interface was kept sharp."}, "in_the_perfect_crystal": [{"form": "in place of Cu", "r²SCAN": {"site_without_the_guest": {"neighbours": "12 Cu at a mean 2.53 Å", "Voronoi_volume_A3": 11.4}, "guest_to_neighbours_A": {"Cu": [2.53, 2.53, 2.53, 2.53, 2.53, 2.53, 2.53, 2.53, 2.53, 2.53, 2.53, 2.53]}, "guest_Voronoi_volume_A3": 11.4, "largest_move_of_the_host_A": 0.03, "guest_Bader_charge_e": -0.57, "guest_Hirshfeld_moment_muB": 0.0}, "PBEsol": {"guest_Hirshfeld_moment_muB": 0.0}, "RPBE": {"guest_Hirshfeld_moment_muB": 0.0}}], "at_the_interface": [{"form": "in place of Cu, 1.2 Å from the plane", "such_places_per_nm2": 1.39, "r²SCAN": {"site_without_the_guest": {"neighbours": "1 Si at a mean 2.33 Å and 9 Cu at a mean 2.52 Å", "Voronoi_volume_A3": 11.9}, "guest_to_neighbours_A": {"Si": [2.32], "Cu": [2.51, 2.51, 2.51, 2.53, 2.54, 2.54, 2.55, 2.56, 2.56]}, "guest_Voronoi_volume_A3": 12.2, "largest_move_of_the_host_A": 0.09, "guest_Bader_charge_e": -0.96, "guest_Hirshfeld_moment_muB": 0.0, "segregation_energy_eV": -0.94}, "PBEsol": {"guest_Hirshfeld_moment_muB": 0.0}, "RPBE": {"guest_Hirshfeld_moment_muB": 0.0}}, {"form": "in place of Cu, 1.2 Å from the plane", "such_places_per_nm2": 4.17, "r²SCAN": {"site_without_the_guest": {"neighbours": "1 Si at a mean 2.39 Å, 9 Cu at a mean 2.53 Å and 4 C at a mean 3.61 Å", "Voronoi_volume_A3": 12.3}, "guest_off_that_site_A": 0.43, "guest_to_neighbours_A": {"Si": [2.33], "Cu": [2.43, 2.45, 2.47, 2.52, 2.53, 2.54, 2.61, 2.65, 2.67]}, "guest_Voronoi_volume_A3": 12.3, "largest_move_of_the_host_A": 0.47, "guest_Bader_charge_e": -0.94, "guest_Hirshfeld_moment_muB": 0.0, "segregation_energy_eV": -0.67}}, {"form": "in place of Cu, 1.1 Å from the plane", "such_places_per_nm2": 4.17, "r²SCAN": {"site_without_the_guest": {"neighbours": "1 Si at a mean 2.38 Å, 9 Cu at a mean 2.53 Å and 3 C at a mean 3.47 Å", "Voronoi_volume_A3": 12.3}, "guest_off_that_site_A": 0.43, "guest_to_neighbours_A": {"Si": [2.33], "Cu": [2.41, 2.44, 2.48, 2.53, 2.54, 2.56, 2.62, 2.62, 2.67]}, "guest_Voronoi_volume_A3": 12.3, "largest_move_of_the_host_A": 0.42, "guest_Bader_charge_e": -0.94, "guest_Hirshfeld_moment_muB": 0.0, "segregation_energy_eV": -0.67}}, {"form": "in place of Cu, 3.2 Å from the plane", "such_places_per_nm2": 4.17, "r²SCAN": {"site_without_the_guest": {"neighbours": "12 Cu at a mean 2.52 Å", "Voronoi_volume_A3": 11.4}, "guest_to_neighbours_A": {"Cu": [2.44, 2.49, 2.5, 2.5, 2.51, 2.52, 2.52, 2.53, 2.54, 2.57, 2.58, 2.59]}, "guest_Voronoi_volume_A3": 11.3, "largest_move_of_the_host_A": 0.1, "guest_Bader_charge_e": -0.61, "guest_Hirshfeld_moment_muB": 0.0, "segregation_energy_eV": -0.18}}, {"form": "in place of Cu, 1.1 Å from the plane (the roomiest site)", "such_places_per_nm2": 4.17, "r²SCAN": {"site_without_the_guest": {"neighbours": "9 Cu at a mean 2.54 Å, 3 Si at a mean 2.83 Å and 3 C at a mean 3.37 Å", "Voronoi_volume_A3": 12.4}, "guest_off_that_site_A": 0.74, "guest_to_neighbours_A": {"Cu": [2.35, 2.39, 2.44, 2.5, 2.56, 2.61, 2.64, 2.67, 2.78], "Si": [2.37], "C": [3.22, 3.37, 3.68]}, "guest_Voronoi_volume_A3": 12.4, "largest_move_of_the_host_A": 0.6, "guest_Bader_charge_e": -0.88, "guest_Hirshfeld_moment_muB": 0.0, "segregation_energy_eV": -0.13}}, {"form": "in place of Cu, 3.2 Å from the plane (the tightest site)", "such_places_per_nm2": 4.17, "r²SCAN": {"site_without_the_guest": {"neighbours": "12 Cu at a mean 2.53 Å", "Voronoi_volume_A3": 11.4}, "guest_to_neighbours_A": {"Cu": [2.46, 2.47, 2.49, 2.5, 2.5, 2.52, 2.52, 2.52, 2.54, 2.55, 2.64, 2.65]}, "guest_Voronoi_volume_A3": 11.4, "largest_move_of_the_host_A": 0.15, "guest_Bader_charge_e": -0.59, "guest_Hirshfeld_moment_muB": 0.0, "segregation_energy_eV": -0.08}}, {"form": "in place of Cu, 3.2 Å from the plane", "such_places_per_nm2": 4.17, "r²SCAN": {"site_without_the_guest": {"neighbours": "12 Cu at a mean 2.54 Å", "Voronoi_volume_A3": 11.6}, "guest_to_neighbours_A": {"Cu": [2.47, 2.47, 2.48, 2.48, 2.49, 2.49, 2.51, 2.52, 2.54, 2.59, 2.71, 2.79]}, "guest_Voronoi_volume_A3": 11.6, "largest_move_of_the_host_A": 0.12, "guest_Bader_charge_e": -0.58, "guest_Hirshfeld_moment_muB": 0.0, "segregation_energy_eV": -0.08}}], "lowest_form": {"segregation_energy_eV": {"r²SCAN": -0.94, "PBEsol": -0.78, "RPBE": -0.82}, "agreement": "The methods agree on the sign. In r²SCAN, PBEsol and RPBE the interface binds the guest. They span 0.16 eV, or 17% of the largest."}, "cohesion": {"method": "The cell is parted between its two materials by 13 Å of vacuum, with a dipole correction, and relaxed. The change in the work of separation is the guest's energy on the faces less that in its lowest form at the interface (Rice and Wang's measure), so a positive one strengthens it and a negative one embrittles it. This is ideal brittle parting, with no plasticity, and it matters only as far as the guest gathers there. r²SCAN relaxed 4 of the potential's forms on the faces. The two materials stay joined at the cell's second interface.", "lab_check": "This sort missed its lab check, of the sign of a guest's effect on adhesion. With the guest in the lowest form that counted on either face, r²SCAN (in some cases r²SCAN+rVV10) had the right sign in 12 of 13 cases where it lowers a measured adhesion, and in 6 of 11 where it raises one (3 of 11 before we found values on oxides' faces unsound, and stopped counting them). With the guest kept on the wire's face those were 9 of 13 and 9 of 11. Most of the measurements are loose, and a bare face can be far more reactive than a real one.", "doubts": ["Some of these results are doubtful; see the notes after them."], "with_the_guest_on_the_face_of_the_wire": {"form": "in place of Cu, in the outermost plane of the face of Cu", "r²SCAN": {"site_without_the_guest": {"neighbours": "9 Cu at a mean 2.52 Å"}, "guest_to_neighbours_A": {"Cu": [2.5, 2.5, 2.5, 2.51, 2.51, 2.51, 2.51, 2.52, 2.52]}, "largest_move_of_the_host_A": 0.06, "guest_Bader_charge_e": -0.62, "guest_Hirshfeld_moment_muB": 0.0, "change_in_work_function_eV": -0.1, "segregation_energy_eV": -1.0}, "PBEsol": {"guest_Hirshfeld_moment_muB": 0.0}, "RPBE": {"guest_Hirshfeld_moment_muB": 0.0}, "change_in_work_of_separation_eV_per_guest": {"r²SCAN": -0.06, "PBEsol": -0.1, "RPBE": 0.04}, "at_this_coverage": {"r²SCAN": {"J_m2": -0.01, "percent_of_the_clean_work": -0.4}}, "agreement": "In r²SCAN and PBEsol it lowers the work of this parting, which isn't the easiest. In RPBE the value is within 0.05 eV of zero. They span 0.14 eV, or 140% of the largest."}, "with_the_guest_on_the_face_of_the_other_material": {"form": "added, 1.8 Å beyond the outermost plane of the face of SiC", "r²SCAN": {"guest_to_neighbours_A": {"Si": [2.36, 2.36, 2.37], "C": [3.06, 3.06, 3.06]}, "largest_move_of_the_host_A": 0.22, "guest_Bader_charge_e": -1.18, "guest_Hirshfeld_moment_muB": 0.05, "change_in_work_function_eV": -0.68, "segregation_energy_eV": -2.31}, "PBEsol": {"guest_Hirshfeld_moment_muB": 0.06}, "RPBE": {"guest_Hirshfeld_moment_muB": 0.04}, "change_in_work_of_separation_eV_per_guest": {"r²SCAN": -1.37, "PBEsol": -1.69, "RPBE": -1.58}, "at_this_coverage": {"r²SCAN": {"J_m2": -0.31, "percent_of_the_clean_work": -9.2}}, "agreement": "The methods agree on the sign. In r²SCAN, PBEsol and RPBE it lowers the work of separation of the interface. They span 0.32 eV, or 19% of the largest."}, "notes_on_the_results": {"doubts": ["In r²SCAN, PBEsol and RPBE, on the faces, the cell without the guest is magnetic, and the guest can change its moments.", "The clean Cu parts more easily within itself, so this isn't where the joint would break, and its own atoms may also gain by staying on the other face."]}}, "structure": {"about": "The lowest form at the interface, relaxed in r²SCAN, in Å, from the guest outwards. The interface is normal to z.", "cell": [[8.849, 2.189, 0.0], [-6.32, 6.568, 0.0], [0.0, 0.0, 24.691]], "atoms": "P 0.00 0.00 0.00; Si -0.01 0.00 2.32; Cu -1.20 -2.20 -0.03; Cu -1.31 2.14 -0.02; Cu 2.51 0.07 -0.03; Cu -1.28 0.71 -2.07; Cu 0.03 -1.46 -2.07; Cu 1.26 0.76 -2.07; Cu 1.35 -2.17 -0.02; Cu -2.56 -0.08 -0.02; Cu 1.21 2.26 -0.02; C 1.25 1.23 2.89; C 0.42 -1.70 2.89; C -1.70 0.48 2.89; Cu -2.53 -1.50 -2.10; Cu -0.03 2.95 -2.10; Cu 2.57 -1.44 -2.10; Si 2.94 0.73 2.23; Si -0.85 -2.92 2.23; Si -2.12 2.19 2.23; Si 2.12 -2.19 2.23; Si 0.82 2.94 2.23; Si -2.97 -0.75 2.23; Cu -3.78 2.17 0.12; Cu -3.80 0.73 -2.05; Cu 1.27 -3.65 -2.05; Cu -1.26 -0.74 -4.13; Cu -0.01 1.46 -4.13; Cu 1.27 -0.72 -4.13; Cu 2.54 2.93 -2.05; Cu -1.25 -3.67 -2.05; Cu -2.55 2.93 -2.05; Cu 3.81 -2.18 0.05; Cu 3.81 0.75 -2.05; C 3.37 -0.97 2.90; C -0.86 3.41 2.90; C -2.54 -2.44 2.90; Cu -2.53 1.46 -4.11; Cu 0.00 -2.92 -4.11; Cu 2.53 1.46 -4.11; Cu 5.06 -0.02 0.05; Cu -5.07 0.01 0.12; Si 1.25 1.22 4.79; Si 0.42 -1.70 4.79; Si -1.70 0.48 4.79; C -3.80 2.68 2.90; C -4.65 -0.24 2.90; Cu -3.79 -0.72 -4.13; Cu 5.06 -1.46 -2.04; Cu 2.52 -2.92 -4.13; Cu 1.27 3.64 -4.13; Cu -2.52 -2.94 -4.13; Cu 3.81 -0.72 -4.13; Cu -1.28 3.66 -4.13; C 1.68 -0.48 5.41; C -0.43 1.70 5.41; C -1.27 -1.22 5.41; Si 5.05 -1.46 2.21; Si -5.07 1.46 2.25; Si 3.36 -0.97 4.79; Si -0.86 3.41 4.79; Si -2.54 -2.44 4.79; Cu 0.00 0.00 -6.19; C 2.52 2.43 5.42; C 0.83 -3.40 5.42; C -3.38 0.97 5.42; Cu 6.31 -2.18 0.05; Cu -6.30 2.21 0.12; Cu 1.26 -2.18 -6.18; Si -3.80 2.68 4.80; Cu -2.53 0.00 -6.18; Cu 1.26 2.19 -6.18; Si -4.65 -0.24 4.80; Cu -1.26 -2.19 -6.19; Cu -1.27 2.19 -6.18; Cu 2.53 0.01 -6.19; Cu -5.06 1.46 -4.12; C 3.78 -2.67 5.43; C 4.63 0.24 5.43; Si 1.68 -0.48 7.31; Si -0.43 1.70 7.31; Si -1.27 -1.22 7.31; Cu -3.79 2.19 -6.18; Cu 3.78 -2.18 -6.19; C -6.75 1.95 2.90; C -0.01 0.00 7.93; Cu -5.06 0.00 -6.18; Cu 5.06 0.00 -6.20; Si 2.52 2.43 7.32; Si 0.83 -3.40 7.32; Si -3.38 0.98 7.32; Cu 1.26 0.73 -8.24; Cu 0.00 -1.46 -8.25; Cu -1.27 0.73 -8.24; C 2.94 0.73 7.94; C 2.09 -2.18 7.94; C 0.83 2.91 7.94; C -0.86 -2.92 7.94; C -2.11 2.19 7.94; C -2.95 -0.73 7.94; Si -6.75 1.95 4.80; Si 3.78 -2.67 7.32; Si 4.63 0.24 7.32; Cu 2.52 -1.44 -8.25; Cu -0.01 2.92 -8.25; Cu -2.52 -1.46 -8.25; C 6.73 -1.95 5.43; Cu 1.26 -3.64 -8.24; Cu 2.52 2.92 -8.23; Cu -3.79 0.73 -8.23; Cu -1.27 -3.65 -8.25; Cu 3.80 0.73 -8.25; Cu -6.32 2.19 -6.18; Cu 6.31 -2.20 -6.19; Cu -2.54 2.93 -8.25; C -5.07 1.46 7.93; C 5.05 -1.46 7.96; Cu 5.05 -1.46 -8.26; Si -0.01 0.00 9.82; Si 6.73 -1.95 7.32; Si 2.95 0.73 9.84; Si 2.09 -2.18 9.85; Si 0.84 2.91 9.85; Si -0.86 -2.93 9.84; Si -2.12 2.20 9.84; Si -2.95 -0.72 9.85; Cu 1.26 -0.71 -10.31; Cu -0.03 1.46 -10.31; Cu -1.26 -0.74 -10.31; C 1.26 1.20 10.46; C 0.39 -1.70 10.46; C -1.68 0.50 10.46; Cu 2.54 1.47 -10.30; Cu -0.02 -2.93 -10.30; Cu -2.55 1.48 -10.30; Cu 2.50 -2.89 -10.31; Cu 1.24 3.62 -10.31; Cu -3.77 -0.73 -10.31; Cu 3.80 -0.71 -10.34; Cu -2.53 -2.94 -10.34; Cu -1.30 3.65 -10.34; C 3.36 -0.97 10.48; C -0.85 3.41 10.48; C -2.54 -2.43 10.48; Si -5.07 1.46 9.85; Si 5.05 -1.46 9.87; C -4.64 -0.24 10.41; C -3.80 2.68 10.41; Cu -5.07 1.46 -10.29; Cu -0.01 0.00 12.29; Cu 2.56 -0.03 12.29; Cu -1.32 -2.21 12.29; Cu -1.27 2.24 12.29; C -6.76 1.94 10.41; Cu 1.14 -2.17 12.34; Cu 1.30 2.08 12.34; Cu -2.47 0.09 12.34; Cu 3.74 -2.13 12.27; Cu -3.84 2.28 -12.32; Cu -4.97 -0.01 -12.32; Cu 5.12 0.02 12.27; Cu 6.29 -2.26 12.27; Cu -6.39 2.12 -12.32"}, "run_times": ["relaxations with the learned potential PET-MAD, which propose the guest's sites, 3 runs (108 to 163 atoms): 172 to 561 s each on 16 vCPUs (AMD EPYC, Intel Xeon).", "r²SCAN relaxation, 17 runs (108 to 164 atoms): 95 to 742 s each on 8 vCPUs (AMD EPYC, Intel Xeon).", "r²SCAN single point, with a search for lower electronic states, in the DFT code, 8 runs (108 to 163 atoms): 354 to 1,334 s each on 16 vCPUs (AMD EPYC, Intel Xeon).", "r²SCAN single point, with a search for lower electronic states, in the DFT code, 3 runs (108 to 163 atoms): 32 to 86 s each on one H200.", "PBEsol stresses of the perfect crystal, for its lattice, in the DFT code (1 atoms): 4 s on 16 vCPUs (AMD EPYC).", "PBEsol single point, with a search for lower electronic states, in the DFT code, 2 runs (108 atoms): 428 to 1,033 s each on 8 vCPUs (AMD EPYC).", "RPBE stresses of the perfect crystal, for its lattice, in the DFT code (1 atoms): 5 s on 16 vCPUs (AMD EPYC).", "RPBE single point, with a search for lower electronic states, in the DFT code, 2 runs (108 atoms): 426 to 1,519 s each on 8 vCPUs (AMD EPYC, Intel Xeon).", "PBEsol single point, with a search for lower electronic states, in the DFT code (163 atoms): 645 s on 16 vCPUs (Intel Xeon).", "PBEsol single point, with a search for lower electronic states, in the DFT code, 2 runs (163 atoms): 23 to 76 s each on one H200.", "RPBE single point, with a search for lower electronic states, in the DFT code (163 atoms): 445 s on 16 vCPUs (Intel Xeon).", "RPBE single point, with a search for lower electronic states, in the DFT code, 2 runs (163 atoms): 25 to 63 s each on one H200.", "r²SCAN relaxation (163 atoms): 30 s on one H200.", "r²SCAN relaxation, 5 runs (163 to 164 atoms): 300 to 1,328 s each on 16 vCPUs (AMD EPYC, Intel Xeon).", "r²SCAN single point, with a search for lower electronic states, in the DFT code, 4 runs (163 to 164 atoms): 1,098 to 2,299 s each on 32 vCPUs (AMD EPYC 9755, Intel Xeon).", "PBEsol single point, with a search for lower electronic states, in the DFT code, 3 runs (163 to 164 atoms): 58 to 71 s each on one H100.", "RPBE single point, with a search for lower electronic states, in the DFT code, 3 runs (163 to 164 atoms): 58 to 63 s each on one H100."]}